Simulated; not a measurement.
{"formula": "Ag2MgNiF6", "space_group": "Fm-3m", "property": "effective masses", "method": {"name": "r²SCAN+U without spin–orbit coupling or phonons, as the bare bands' conductivity masses, averaged over each edge's carriers at 300 K", "program": "The DFT code and BoltzTraP2 26.3.1"}, "notes": ["The distance to the next band is the least at one k-point, among the states within 0.1 eV of the edge.", "The masses are averaged over magnetic domains.", "The moments are held in their order, which a real crystal may have lost at 300 K. Another order, even of nearly the same energy, can halve or double a heavy mass.", "These masses can depend strongly on the U, and with the same U two codes differed by a quarter in one of our tests. Real carriers in such a crystal may hop as small polarons, which are left out.", "The remaining notes are on the crystal's structure and ground state.", "In our tests on five chlorides and bromides, the gap in r²SCAN with a U was up to 1.5 eV too narrow. We have tested no fluoride, whose gap may be several eV too narrow.", "r²SCAN+U can choose the wrong magnetic order, or give one to a crystal that really has none."], "caution": "Some of these results are doubtful; see the notes after them.", "values": {"electron_mass_mₑ": 0.48, "electron_density_of_states_mass_mₑ": 0.47, "effective_density_of_conduction_states_at_300_K_per_cm3": 8.1e+18, "distance_to_the_next_conduction_band_of_its_spin_eV": 2.47, "hole_mass_mₑ": 5.3, "hole_density_of_states_mass_mₑ": 7.3, "effective_density_of_valence_states_at_300_K_per_cm3": 4.9e+20, "distance_to_the_next_valence_band_of_its_spin_eV": 0.0}, "structure": {"cell": {"a": 7.862}, "sites": [["Ag", "8c", 0.25, 0.25, 0.25], ["Mg", "4a", 0, 0, 0], ["Ni", "4b", 0.5, 0.5, 0.5], ["F", "24e", 0.248, 0, 0]], "relaxed_in": "r²SCAN+U (U = 2.4 eV on Ni)", "starting_structure": "a calculated one from the Alexandria database"}, "ground_state": {"method": "r²SCAN+U", "program": "dft", "energy_above_hull_meV_per_atom": 24, "magnetic_order": "antiferromagnetic"}, "notes_on_the_results": {"notes": ["The magnetic cell is twice as large as the crystal's primitive cell. That folds the bands, so the next band can be the same one, brought from another wavevector."], "on_the_method": {"known_error": "We have no test on magnets or on bands as narrow as its holes', whose masses depend strongly on the functional and the U, and whose real carriers often hop as small polarons."}}, "run_times": {"this_property": ["r²SCAN+U single point with band energies, 6 runs (20 atoms, 216 k-points, spin-polarised): from 16 s (bands at 32 k-points) to 64 s (bands at 320 k-points) on 16 vCPUs (AMD EPYC), summing to 3.5 min.", "BoltzTraP2, band interpolation and Boltzmann transport (20 atoms, 42 bands, 320 irreducible k-points): 30 s on 4 vCPUs (AMD EPYC).", "Together these used 57 vCPU-minutes."]}}